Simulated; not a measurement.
{"material": "amorphous Al₀.₇Y₀.₃O₁.₅ on monolayer WSe₂", "family": "amorphous insulators on monolayer channels", "design": {"channel": "WSe2", "host": "Al", "guest": "Y", "share": 0.3, "nitrogen": 0}, "what": "one cell of amorphous Al₀.₇Y₀.₃O₁.₅", "formula": "Al32Y14O69", "method": "Quenched from the melt with the learned potential PET-MAD, which also gave the vibrations, and relaxed with its cell in r²SCAN (our DFT code). The gap with vibrations is from one snapshot, so its difference from the gap at rest is noisy. A gap is at Γ. It passes over one filled level for every 20 anions, and up to as many empty ones that are spread over fewer than ten atoms. Our DFT code is version 0.2.0, and VASP is version 6.6.1, in our patched build r10. PET-MAD gives forces in two ways, as the gradient of its energy and by a quicker direct prediction, which needn't agree with it. This cell was quenched with the gradient, and the glasses in the method's own check against measurements with the direct forces. The optical permittivity is from r²SCAN in VASP.", "check_against_measurements": {"summary": "This method failed its check, against 20 barriers for holes by photoemission on MoS₂ and WS₂ of one or more layers. A change of insulator was 1.31 eV off (root mean square), where 0.5 was allowed and predicting no change gives 1.28. The values were 1.0 eV off, and the worst, one each of TiO₂ and ZnO, 2.5 eV. Three changes of channel on silica were 0.95 eV off, against 0.57. Six conduction edges by internal photoemission were from 0.4 eV too low to 1.4 eV too high. These figures are from before hydrogen was tethered to the anions in the melt. The channel's gap, which the barrier for electrons subtracts, is unchecked, as are the density, the permittivity and the bonds.", "properties": {}}, "caveats": ["By our own rule, a cell is partly crystallised if its cations' strongest Bragg peak is over half a perfect crystal's. Glassy ones have 0.15 to 0.4 of it, and some lie between.", "The hybrid's gaps of these glasses can miss those of real films by about 2 eV either way. Silica's is 9.9 eV against a measured 8.9 (Afanas'ev and Stesmans, 2000)."], "quench_ps": 13.8, "partly_crystallised": false, "density_g_cm3": 3.894, "optical_permittivity_zz": 3.132, "gap_ev": {"r2scan": 4.441, "hse06": 5.486, "dielectric_dependent_pbe0": 6.9, "dielectric_dependent_pbe0_with_vibrations": 6.631}, "cations": {"Al": {"anions_around": 4.531, "median_bond_angstrom": 1.807}, "Y": {"anions_around": 7.357, "median_bond_angstrom": 2.346}}, "largest_force_left_ev_angstrom": 0.031, "structure_from_learned_potential": {"lattice_angstrom": [[11.121, 0.0, 0.0], [0.0, 11.121, 0.0], [0.0, 0.0, 11.121]], "sites_fractional": [["O", 0.5732, 0.7582, 0.8535], ["O", 0.183, 0.5591, 0.5468], ["O", 0.1832, 0.981, 0.1104], ["O", 0.7342, 0.5735, 0.7499], ["Al", 0.145, 0.9936, 0.4832], ["O", 0.7069, 0.3294, 0.8672], ["O", 0.5966, 0.2499, 0.1767], ["Al", 0.7338, 0.333, 0.2182], ["Y", 0.1391, 0.343, 0.9821], ["Al", 0.2798, 0.772, 0.35], ["O", 0.0193, 0.7021, 0.0904], ["Al", 0.5329, 0.0516, 0.7792], ["Al", 0.1364, 0.5927, 0.1466], ["O", 0.6899, 0.3595, 0.3792], ["Al", 0.8409, 0.3807, 0.9403], ["O", 0.7347, 0.7096, 0.3243], ["Al", 0.9586, 0.2616, 0.7084], ["Y", 0.6124, 0.5341, 0.3496], ["Al", 0.6961, 0.2853, 0.714], ["Al", 0.2328, 0.7063, 0.6081], ["O", 0.2059, 0.6519, 0.2836], ["O", 0.4953, 0.1752, 0.8908], ["O", 0.3594, 0.8038, 0.6834], ["O", 0.9873, 0.7752, 0.8648], ["Al", 0.9559, 0.648, 0.948], ["Al", 0.2639, 0.9436, 0.7021], ["O", 0.8732, 0.7292, 0.5898], ["O", 0.7716, 0.7828, 0.0476], ["O", 0.0027, 0.5144, 0.2155], ["O", 0.1519, 0.9581, 0.8255], ["O", 0.2568, 0.6755, 0.05], ["Al", 0.8717, 0.0149, 0.4285], ["O", 0.9013, 0.0002, 0.2749], ["Y", 0.303, 0.5091, 0.3879], ["Y", 0.6541, 0.1704, 0.0038], ["O", 0.1532, 0.3765, 0.3928], ["Y", 0.4161, 0.3589, 0.8334], ["Al", 0.1207, 0.5333, 0.7831], ["O", 0.7832, 0.8766, 0.7849], ["O", 0.9604, 0.3288, 0.853], ["O", 0.4934, 0.5485, 0.7696], ["O", 0.6013, 0.7249, 0.5933], ["O", 0.2249, 0.0689, 0.5976], ["O", 0.6333, 0.1442, 0.6942], ["Al", 0.8205, 0.3029, 0.4542], ["Y", 0.6171, 0.0537, 0.5046], ["O", 0.2015, 0.9037, 0.3625], ["O", 0.9936, 0.9882, 0.5161], ["O", 0.9946, 0.5155, 0.6749], ["O", 0.8008, 0.0269, 0.0402], ["Y", 0.9475, 0.1399, 0.1445], ["Y", 0.3205, 0.0843, 0.9548], ["Al", 0.6475, 0.8165, 0.729], ["Y", 0.1498, 0.8327, 0.9908], ["O", 0.7099, 0.4885, 0.1823], ["Y", 0.8454, 0.6266, 0.1765], ["O", 0.9635, 0.1043, 0.7415], ["O", 0.386, 0.0614, 0.2372], ["O", 0.363, 0.3037, 0.2636], ["O", 0.2407, 0.4389, 0.8249], ["Al", 0.228, 0.217, 0.6581], ["Al", 0.2344, 0.0135, 0.2515], ["O", 0.2036, 0.1967, 0.815], ["Al", 0.0728, 0.4399, 0.541], ["O", 0.5613, 0.9082, 0.1307], ["O", 0.3216, 0.2741, 0.0216], ["O", 0.0917, 0.2988, 0.6225], ["O", 0.0886, 0.2795, 0.1927], ["O", 0.7573, 0.9029, 0.4577], ["O", 0.3579, 0.299, 0.634], ["O", 0.4991, 0.6916, 0.039], ["O", 0.3635, 0.874, 0.952], ["O", 0.8147, 0.289, 0.0705], ["Al", 0.4936, 0.1836, 0.2851], ["Al", 0.4655, 0.8166, 0.5616], ["Al", 0.8496, 0.5772, 0.6384], ["Al", 0.2094, 0.2622, 0.2947], ["O", 0.1584, 0.852, 0.5981], ["O", 0.4797, 0.9082, 0.4345], ["Al", 0.0791, 0.1002, 0.8446], ["Y", 0.738, 0.9083, 0.2177], ["O", 0.4799, 0.4482, 0.0014], ["Al", 0.3779, 0.3982, 0.1196], ["O", 0.1964, 0.67, 0.7613], ["Al", 0.7503, 0.7408, 0.4851], ["O", 0.1741, 0.1199, 0.354], ["O", 0.795, 0.1443, 0.47], ["O", 0.8763, 0.2804, 0.288], ["Al", 0.4827, 0.9351, 0.2707], ["Y", 0.3713, 0.6802, 0.8577], ["O", 0.7288, 0.5642, 0.5224], ["Al", 0.761, 0.9057, 0.9414], ["O", 0.3771, 0.0319, 0.7684], ["O", 0.3452, 0.7128, 0.4817], ["Y", 0.9667, 0.8801, 0.6938], ["O", 0.2289, 0.4614, 0.1286], ["O", 0.6086, 0.9755, 0.9116], ["O", 0.4344, 0.542, 0.232], ["O", 0.0638, 0.1455, 0.9902], ["Al", 0.3874, 0.6706, 0.1464], ["O", 0.0618, 0.5345, 0.9296], ["O", 0.4997, 0.2084, 0.4446], ["O", 0.8285, 0.3108, 0.6299], ["Al", 0.0057, 0.3816, 0.299], ["Al", 0.5188, 0.849, 0.9886], ["Al", 0.481, 0.331, 0.5413], ["O", 0.3894, 0.801, 0.2416], ["O", 0.5605, 0.9312, 0.6607], ["O", 0.5909, 0.3795, 0.6479], ["Y", 0.6281, 0.5732, 0.9382], ["O", 0.6056, 0.0458, 0.3006], ["O", 0.8338, 0.5416, 0.9777], ["O", 0.9417, 0.4178, 0.4501], ["O", 0.4731, 0.4799, 0.4834], ["Al", 0.6069, 0.5468, 0.6484]]}, "structure_after_r2scan": {"lattice_angstrom": [[11.28, -0.225, -0.066], [-0.225, 11.107, 0.029], [-0.066, 0.029, 10.937]], "sites_fractional": [["O", 0.5761, 0.7563, 0.8534], ["O", 0.1835, 0.5591, 0.556], ["O", 0.1974, 0.9758, 0.0981], ["O", 0.7312, 0.5716, 0.751], ["Al", 0.1438, 0.9907, 0.476], ["O", 0.7058, 0.3296, 0.8713], ["O", 0.5926, 0.257, 0.1768], ["Al", 0.7345, 0.3355, 0.2191], ["Y", 0.1405, 0.3383, 0.9829], ["Al", 0.2793, 0.7717, 0.3476], ["O", 0.0258, 0.7021, 0.0884], ["Al", 0.5317, 0.0511, 0.7789], ["Al", 0.1385, 0.5874, 0.1427], ["O", 0.6933, 0.3605, 0.381], ["Al", 0.8403, 0.3818, 0.9427], ["O", 0.7364, 0.7105, 0.3238], ["Al", 0.9536, 0.2583, 0.7126], ["Y", 0.6148, 0.5328, 0.3457], ["Al", 0.6941, 0.288, 0.7168], ["Al", 0.2327, 0.7096, 0.6113], ["O", 0.2073, 0.6459, 0.2847], ["O", 0.496, 0.1736, 0.8943], ["O", 0.3587, 0.8057, 0.6817], ["O", 0.9893, 0.7671, 0.8576], ["Al", 0.9617, 0.6417, 0.9464], ["Al", 0.2641, 0.9454, 0.6966], ["O", 0.874, 0.7294, 0.5888], ["O", 0.7691, 0.784, 0.0505], ["O", 0.0033, 0.5128, 0.2119], ["O", 0.1538, 0.9593, 0.8213], ["O", 0.2601, 0.6698, 0.0488], ["Al", 0.871, 0.0159, 0.4311], ["O", 0.8963, 0.0019, 0.2753], ["Y", 0.3057, 0.5114, 0.3976], ["Y", 0.652, 0.1677, 0.0081], ["O", 0.1521, 0.3764, 0.3956], ["Y", 0.4121, 0.3576, 0.8345], ["Al", 0.1223, 0.5359, 0.7859], ["O", 0.7846, 0.8785, 0.7843], ["O", 0.9565, 0.3254, 0.8588], ["O", 0.4933, 0.5456, 0.7678], ["O", 0.6016, 0.7258, 0.5908], ["O", 0.2208, 0.0722, 0.5922], ["O", 0.6337, 0.1444, 0.6953], ["Al", 0.8217, 0.304, 0.4557], ["Y", 0.6195, 0.0558, 0.5043], ["O", 0.2028, 0.9016, 0.3568], ["O", 0.9952, 0.9839, 0.5117], ["O", 0.9922, 0.519, 0.6792], ["O", 0.7968, 0.0288, 0.0405], ["Y", 0.94, 0.1426, 0.143], ["Y", 0.3224, 0.0815, 0.9539], ["Al", 0.6477, 0.819, 0.7276], ["Y", 0.1592, 0.8239, 0.9797], ["O", 0.7137, 0.4914, 0.1795], ["Y", 0.8531, 0.6308, 0.1791], ["O", 0.9649, 0.1013, 0.7423], ["O", 0.3887, 0.0629, 0.2338], ["O", 0.3612, 0.3038, 0.2679], ["O", 0.2428, 0.4463, 0.8261], ["Al", 0.2205, 0.2195, 0.6537], ["Al", 0.2377, 0.0132, 0.2443], ["O", 0.204, 0.1979, 0.8143], ["Al", 0.07, 0.4425, 0.5461], ["O", 0.5607, 0.9112, 0.1285], ["O", 0.3208, 0.2728, 0.0218], ["O", 0.0854, 0.3004, 0.6265], ["O", 0.0836, 0.2811, 0.1931], ["O", 0.7548, 0.9035, 0.4617], ["O", 0.3493, 0.3055, 0.6266], ["O", 0.4993, 0.6918, 0.0409], ["O", 0.3669, 0.8695, 0.9444], ["O", 0.8116, 0.2896, 0.0741], ["Al", 0.4923, 0.187, 0.2858], ["Al", 0.4663, 0.8165, 0.5613], ["Al", 0.8475, 0.5777, 0.6417], ["Al", 0.2064, 0.2653, 0.2937], ["O", 0.1595, 0.8513, 0.5935], ["O", 0.4809, 0.909, 0.4325], ["Al", 0.0811, 0.0969, 0.846], ["Y", 0.7336, 0.9055, 0.2198], ["O", 0.4757, 0.4532, 0.0017], ["Al", 0.3769, 0.3994, 0.1224], ["O", 0.1962, 0.6769, 0.7691], ["Al", 0.7487, 0.7403, 0.4873], ["O", 0.174, 0.1169, 0.3449], ["O", 0.8008, 0.1443, 0.4752], ["O", 0.8744, 0.2816, 0.2904], ["Al", 0.4829, 0.9388, 0.2679], ["Y", 0.3738, 0.6697, 0.8586], ["O", 0.7267, 0.5651, 0.5224], ["Al", 0.7581, 0.9068, 0.9414], ["O", 0.3776, 0.0365, 0.7614], ["O", 0.3444, 0.7116, 0.4811], ["Y", 0.9666, 0.88, 0.693], ["O", 0.2295, 0.4567, 0.1311], ["O", 0.6092, 0.9747, 0.9079], ["O", 0.4339, 0.5421, 0.2355], ["O", 0.0618, 0.14, 0.9931], ["Al", 0.3884, 0.6695, 0.1478], ["O", 0.0656, 0.5307, 0.9358], ["O", 0.5007, 0.208, 0.4475], ["O", 0.8268, 0.3131, 0.634], ["Al", 0.0063, 0.3818, 0.2999], ["Al", 0.5181, 0.848, 0.9854], ["Al", 0.4786, 0.3304, 0.5422], ["O", 0.3883, 0.8021, 0.2394], ["O", 0.5597, 0.9302, 0.6612], ["O", 0.5873, 0.3758, 0.6523], ["Y", 0.6305, 0.5752, 0.9418], ["O", 0.6062, 0.0519, 0.2989], ["O", 0.8368, 0.542, 0.9775], ["O", 0.9431, 0.4215, 0.4508], ["O", 0.48, 0.4839, 0.4893], ["Al", 0.6031, 0.5443, 0.6448]]}, "run_times": ["r²SCAN and HSE06 on the channel in our DFT code, 2 runs (3 to 12 atoms): 24 to 45 s each on 16 vCPUs (AMD EPYC, Intel Xeon).", "melt and quench of the film with PET-MAD, 16 runs (147 atoms): 1,697 to 2,931 s each on 4 vCPUs (AMD EPYC).", "relaxation of the sheet on the film with PET-MAD and D3, 16 runs (183 atoms): 533 to 839 s each on 4 vCPUs (AMD EPYC).", "r²SCAN+rVV10 relaxation of the stack in our DFT code, 16 runs (183 atoms): 62 to 148 s each on 16 vCPUs (AMD EPYC, Intel Xeon).", "melt, quench and vibrations of the glass with PET-MAD, on its energy's gradient, 6 runs (115 atoms): 2,266 to 3,329 s each on 4 vCPUs (AMD EPYC, Intel Xeon).", "r²SCAN relaxation of the glass in our DFT code, 6 runs (115 atoms): 130 to 375 s each on 16 vCPUs (Intel Xeon).", "levels of the glass in our DFT code, once with HSE06 and twice with dielectric-dependent PBE0, 6 runs (115 atoms): 246 to 623 s each on 16 vCPUs (Intel Xeon)."]}